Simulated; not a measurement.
{"formula": "CuZn(SO4)2", "space_group": "P2_1/c", "property": "band gap", "method": {"name": "HSE06, without phonons or spin–orbit coupling", "program": "dft", "known_error": "In our tests on nine magnetic oxides of copper, HSE06's gap was always wider than the measured one, by 1.4 eV on average."}, "notes": ["Excitations within a partly filled d shell can absorb light far below this gap.", "Coordinates of k are in the reciprocal axes of the conventional cell.", "The remaining notes are on the crystal's structure and ground state.", "r²SCAN can choose the wrong magnetic order, or give one to a crystal that really has none."], "structure": {"cell": {"a": 4.84, "b": 8.463, "c": 7.94, "beta": 122.04}, "sites": [["Cu", "2a", 0, 0, 0], ["Zn", "2d", 0.5, 0, 0.5], ["S", "4e", 0.1871, 0.1825, 0.7262], ["O", "4e", 0.124, 0.6364, 0.9496], ["O", "4e", 0.1844, 0.1385, 0.2404], ["O", "4e", 0.2354, 0.122, 0.9141], ["O", "4e", 0.4643, 0.1324, 0.7119]], "relaxed_in": "r²SCAN", "starting_structure": "a guess, made by putting other elements into another crystal's structure, and relaxing or resizing it with learned potentials"}, "values": {"band_gap_eV": 3.92, "gap_type": "direct", "valence_top_at": "zone-boundary point k = (0.5, 0.5, −0.5)", "conduction_bottom_at": "zone-boundary point k = (0.5, 0.5, −0.5)", "least_direct_gap_eV": 3.92, "sizes_of_the_largest_moments_within_atomic_spheres_μB": {"Cu": 0.79}}, "ground_state": {"method": "r²SCAN", "program": "dft", "energy_above_hull_meV_per_atom": 0, "band_gap_eV": 1.61, "magnetic_order": "antiferromagnetic"}, "notes_on_the_results": {"notes": ["The conduction bands are as low at a point near k = (0.21, 0.49, −0.51), to within 0.01 eV."]}, "run_times": {"this_property": ["HSE06 single point with band energies (24 atoms, 24 k-points, bands at 7 k-points, spin-polarised): 67 s on 16 vCPUs (AMD EPYC)."]}}